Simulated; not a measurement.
{"formula": "KLaSiSe4", "space_group": "P2_1", "property": "Bader charges", "method": {"name": "r²SCAN+rVV10, with Bader's analysis of the density", "program": "our DFT code", "known_error": "In our tests on over 100 crystals, our DFT code's and VASP's mean charges of an element differed by 0.01 e in the median, and by about 0.3 e at most, in perchlorates, where our DFT code's match a calculation with all the electrons."}, "notes": ["A Bader charge is not an oxidation state: in a salt it's usually smaller, and in an alloy it also counts how the atoms share the space.", "Our own script averages the atoms' charges, and gives any maximum of the density on a bond between two like atoms of a non-metal or metalloid to those atoms.", "The remaining notes are on the crystal's structure and ground state.", "The gap in r²SCAN+rVV10 is typically 20 to 30% too narrow, by our tests."], "values": {"mean_charges_e": {"K": 0.84, "La": 1.87, "Si": 2.26, "Se": -1.24}, "mean_basin_volumes_Å3": {"K": 22.1, "La": 22.0, "Si": 7.8, "Se": 37.3}}, "structure": {"cell": {"a": 6.812, "b": 6.967, "c": 8.915, "beta": 107.93}, "sites": [["K", "2a", 0.2325, 0, 0.4342], ["La", "2a", 0.2688, 0.0103, 0.947], ["Si", "2a", 0.2877, 0.4829, 0.1892], ["Se", "2a", 0.0922, 0.4814, 0.3506], ["Se", "2a", 0.099, 0.449, 0.9305], ["Se", "2a", 0.4769, 0.7411, 0.7611], ["Se", "2a", 0.4883, 0.75, 0.2269]], "relaxed_in": "r²SCAN+rVV10", "starting_structure": "a calculated one from the Materials Project"}, "ground_state": {"method": "r²SCAN+rVV10", "program": "our DFT code", "energy_above_hull_meV_per_atom": 0, "magnetic_order": "none"}, "run_times": {"this_property": ["Our DFT code, r²SCAN+rVV10 single point with Bader charges (14 atoms, 96 k-points): 22 s on 16 vCPUs (AMD EPYC)."]}}